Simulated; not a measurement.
{"material": "amorphous SiO₂/largely crystalline HfO₂ with an oxide layer of 75% Nd and 25% Sm", "family": "dipole layers between amorphous silica and largely crystalline hafnia", "design": {"dopant": "Sm", "codopant": "Nd", "share": 75}, "added_cations_1e14_per_cm2": {"Nd": 5.44, "Sm": 1.81}, "method": "Learned potentials made this structure. NEP89 quenched the two films, and PET-MAD relaxed them, and then, with every mass set to 25 u, melted the middle of the stack at 5000 K, held it at 3200 K for 4.5 ps, cooled it to 1400 K in 9 ps and then to 100 K, and relaxed it. r²SCAN in our DFT code at 500 eV (PAW, Γ point, dipole correction) then relaxed it for up to 12 steps, towards 0.12 eV/Å. Atoms tagged 0 stayed where the potentials put them, and those tagged 2 moved as one body. The undoped stacks' and crystalline oxides' values were calculated beforehand in our DFT code, with the same PAW files. A threshold shift is the vacuum step of a blank, which is the same stack with a layer of HfO₂, less this stack's. The learned potential is poor for open 4f shells, so it melted La in place of Nd, and only the DFT relaxation tells the two apart. There Nd is trivalent, with its 4f electrons held in the core, so their levels are left out of the gap. The learned potential is poor for open 4f shells, so it melted Y in place of Sm, and only the DFT relaxation tells the two apart. There Sm is trivalent, with its 4f electrons held in the core, so their levels are left out of the gap.", "check_against_measurements": "This method missed its check: for six elements, differences between mean shifts were 0.32 V off, where 0.25 was allowed and predicting no change gives 0.44. That supports a large change's direction, and not its size. The other quantities are unchecked. No measured shift was compared for Nd. No measured shift was compared for Sm.", "limits": "There is no silicon channel, gate metal or fixed charge, and the layer was put at the interface by hand. The potentials have no explicit long-range electrostatics. PET-MAD's energies favour large dipoles more than r²SCAN's do, so it probably exaggerates differences between layers. The slab's free faces can set its gap. The melt's height is fixed by an assumed volume for each oxide, which the added thickness mostly repeats.", "note": "This is one small glass. Its step scatters from glass to glass by 0.6 to 1.2 V, depending on the layer, so only the mean of many is a prediction. A state's shares are as our DFT code divides it among the atoms, and another division would give other shares.", "caution": "Some of these results are doubtful; see the notes after them.", "zero_of_the_shifts": "The blank only adds HfO₂ to HfO₂, which should shift nothing, yet its vacuum step lies 0.26 ± 0.05 V from that of the stack with no layer, for an unknown cause. So the zero of these shifts is unsure by about that much, and those from the blank were mostly more negative than the measured ones.", "threshold_shift_of_all_cells_V": {"mean": -0.48, "standard_error": 0.07, "cells": 128, "mean_from_the_stack_with_no_layer": -0.215}, "r2SCAN": {"vacuum_step_hafnia_less_silica_eV": -1.759, "slab_gap_eV": 3.837, "highest_filled_state_shares": {"O": 0.95, "Si": 0.0, "Hf": 0.01, "Sm": 0.02, "Nd": 0.02}, "lowest_empty_state_shares": {"O": 0.37, "Si": 0.0, "Hf": 0.63, "Sm": 0.0, "Nd": 0.0}, "threshold_shift_V": -0.018, "largest_force_left_eV_per_angstrom": 0.111, "dopants": {"Nd": {"effective_coordination_number": 5.39, "oxygen_bond_angstrom": 2.41, "share_of_its_oxygens_on_Si": 0.69, "share_of_its_oxygens_on_Hf": 0.35}, "Sm": {"effective_coordination_number": 5.33, "oxygen_bond_angstrom": 2.276, "share_of_its_oxygens_on_Si": 0.33, "share_of_its_oxygens_on_Hf": 0.56}}, "Si_O_Si_bridges": 37, "oxygens_on_one_Si": 23, "O_O_bonds": 0}, "structure_from_the_learned_potentials": {"cell_angstrom": [10.5, 10.5, 30.0], "elements": "O O Si O Si Si Si O O O O Si O O O O O O O Si O Si O Si O Si Si O O Si O Si O O O O O Si O O Si O Si Si O O Si O O O O Si Si O O O Si O Si O O O O O O O O Si O Si Si O O O O O Hf O O Hf Hf Hf O O Hf O O O O O Hf O O Hf Hf Hf Hf O O O O O Hf O Hf O O O Hf O O O O O O O Hf Hf Hf Hf Hf O Hf Hf O O O O O O Hf O O Hf O O O Hf O O Hf O O O O Sm O O O O O Nd O O Nd Sm Nd Nd O O Nd O Nd O", "tags": "10101110010010010110101010010010010000111011101000000100111001110110001011212111111121122221121212111121122121122222111111212111111121111221111111111111111111111111", "positions_angstrom": [[3.653, 1.503, 10.229], [4.858, 1.587, 7.79], [4.814, 6.65, 9.673], [4.294, 5.002, 6.868], [3.182, 4.949, 11.716], [2.593, 1.982, 11.422], [7.296, 2.669, 14.844], [9.667, 4.363, 6.272], [8.791, 8.791, 8.416], [2.273, 3.606, 11.393], [9.619, 6.216, 7.936], [8.195, 3.984, 6.893], [3.806, 5.593, 10.367], [8.882, 0.385, 5.321], [7.023, 5.058, 6.537], [1.976, 5.884, 12.357], [2.601, 3.229, 6.057], [1.193, 1.308, 10.983], [7.626, 4.552, 11.147], [2.325, 1.642, 6.157], [3.179, 4.806, 16.51], [7.65, 1.052, 6.167], [5.688, 7.93, 18.787], [9.894, 7.629, 8.672], [8.668, 3.523, 14.532], [5.708, 5.776, 7.125], [1.197, 8.036, 6.396], [8.373, 0.58, 18.032], [0.794, 8.129, 7.994], [0.125, 5.529, 6.842], [5.494, 7.506, 10.885], [8.999, 10.402, 8.422], [2.305, 1.253, 7.76], [5.555, 7.502, 13.552], [0.942, 1.291, 5.415], [7.701, 0.554, 7.719], [5.988, 5.991, 8.713], [3.509, 1.893, 8.667], [9.61, 1.35, 12.494], [2.327, 7.364, 14.577], [2.081, 7.419, 12.977], [0.524, 9.231, 5.544], [4.977, 8.288, 12.257], [4.118, 8.277, 18.451], [5.212, 5.173, 18.353], [8.339, 3.732, 8.49], [3.61, 4.611, 18.186], [3.242, 3.494, 8.677], [4.696, 9.592, 7.233], [5.389, 7.23, 6.463], [7.774, 2.646, 6.114], [4.857, 0.524, 6.532], [4.173, 8.086, 7.141], [9.65, 2.98, 10.551], [3.883, 7.493, 8.635], [3.593, 0.827, 5.548], [8.069, 3.407, 10.084], [3.333, 8.178, 12.278], [9.723, 7.666, 11.939], [1.544, 5.079, 7.502], [6.196, 0.616, 5.634], [7.072, 2.166, 10.332], [4.329, 4.682, 12.78], [9.969, 7.427, 10.299], [0.556, 6.672, 5.776], [9.374, 0.404, 9.917], [9.305, 6.248, 12.677], [10.387, 0.167, 5.901], [2.803, 8.039, 6.28], [2.924, 4.26, 7.272], [10.057, 1.426, 10.968], [10.269, 0.291, 7.512], [5.072, 2.761, 21.393], [8.468, 1.036, 21.879], [6.102, 4.513, 22.855], [9.956, 2.77, 19.143], [1.827, 6.259, 23.832], [5.035, 6.262, 21.41], [7.242, 1.166, 14.187], [1.486, 6.178, 20.151], [9.295, 7.061, 16.372], [3.49, 1.152, 17.939], [6.08, 3.396, 14.022], [8.5, 8.002, 21.889], [9.512, 1.011, 23.61], [7.518, 2.754, 20.14], [0.544, 1.048, 20.674], [6.101, 1.012, 22.862], [8.298, 2.76, 23.956], [3.157, 8.011, 23.793], [6.99, 6.265, 22.237], [8.334, 7.975, 18.086], [10.033, 6.18, 19.292], [1.828, 9.756, 23.836], [4.116, 8.024, 21.96], [6.991, 2.762, 22.237], [1.535, 2.716, 20.039], [8.296, 6.255, 23.952], [0.696, 7.984, 20.628], [0.613, 4.437, 20.674], [0.135, 5.592, 15.969], [4.311, 3.075, 17.868], [9.514, 4.511, 23.597], [1.862, 2.553, 18.059], [6.66, 9.931, 18.243], [3.153, 1.009, 23.783], [0.076, 2.753, 22.894], [1.826, 10.306, 18.138], [6.991, 9.763, 22.24], [8.48, 4.492, 21.864], [2.59, 6.263, 21.919], [8.296, 9.757, 23.963], [0.075, 6.258, 22.896], [0.075, 9.757, 22.905], [6.1, 8.013, 22.864], [0.788, 4.506, 24.67], [4.091, 4.481, 21.918], [4.087, 1.024, 21.936], [1.943, 6.549, 16.411], [9.074, 4.464, 19.912], [6.35, 3.059, 18.272], [7.613, 6.309, 20.202], [9.513, 8.011, 23.606], [9.193, 7.96, 19.963], [3.155, 4.513, 23.782], [3.212, 8.141, 19.817], [3.089, 1.052, 20.074], [2.594, 9.722, 21.958], [5.741, 1.194, 18.619], [0.604, 7.815, 17.234], [6.852, 6.344, 18.171], [5.051, 9.76, 21.406], [0.787, 1.011, 24.679], [9.052, 1.027, 19.89], [7.421, 6.326, 16.257], [0.701, 8.127, 12.559], [3.733, 1.002, 15.928], [1.826, 2.758, 23.83], [0.786, 8.005, 24.677], [7.588, 9.744, 20.22], [1.555, 9.852, 20.083], [7.889, 4.542, 18.257], [10.065, 9.739, 19.387], [2.592, 2.784, 21.97], [8.726, 8.843, 12.346], [8.998, 10.337, 13.951], [4.424, 9.806, 18.014], [2.368, 5.861, 18.391], [6.952, 2.713, 16.434], [3.642, 7.683, 17.017], [5.37, 9.831, 12.421], [3.581, 3.14, 14.793], [1.291, 3.418, 14.473], [3.435, 1.697, 12.75], [10.463, 3.066, 16.374], [10.324, 9.944, 17.12], [4.672, 9.348, 15.315], [6.781, 5.537, 13.052], [9.396, 8.715, 15.406], [6.523, 9.525, 16.322], [10.345, 4.105, 12.856], [3.213, 4.28, 19.9], [5.871, 1.524, 12.098], [10.186, 0.962, 15.621]]}, "structure_after_r2SCAN": {"cell_angstrom": [10.5, 10.5, 30.0], "elements": "O O Si O Si Si Si O O O O Si O O O O O O O Si O Si O Si O Si Si O O Si O Si O O O O O Si O O Si O Si Si O O Si O O O O Si Si O O O Si O Si O O O O O O O O Si O Si Si O O O O O Hf O O Hf Hf Hf O O Hf O O O O O Hf O O Hf Hf Hf Hf O O O O O Hf O Hf O O O Hf O O O O O O O Hf Hf Hf Hf Hf O Hf Hf O O O O O O Hf O O Hf O O O Hf O O Hf O O O O Sm O O O O O Nd O O Nd Sm Nd Nd O O Nd O Nd O", "tags": "10101110010010010110101010010010010000111011101000000100111001110110001011212111111121122221121212111121122121122222111111212111111121111221111111111111111111111111", "positions_angstrom": [[3.731, 1.492, 10.202], [4.858, 1.587, 7.79], [4.839, 6.663, 9.643], [4.294, 5.002, 6.868], [3.162, 4.925, 11.664], [2.592, 1.962, 11.329], [7.378, 2.653, 14.468], [9.667, 4.363, 6.272], [8.791, 8.791, 8.416], [2.259, 3.583, 11.281], [9.619, 6.216, 7.936], [8.195, 3.984, 6.893], [3.907, 5.574, 10.384], [8.882, 0.385, 5.321], [7.023, 5.058, 6.537], [1.921, 5.91, 12.162], [2.601, 3.229, 6.057], [1.263, 1.26, 10.764], [7.892, 4.66, 11.181], [2.325, 1.642, 6.157], [3.466, 4.71, 16.06], [7.65, 1.052, 6.167], [6.009, 7.705, 18.201], [9.894, 7.629, 8.672], [8.746, 3.514, 14.212], [5.708, 5.776, 7.125], [1.197, 8.036, 6.396], [8.65, 0.376, 17.534], [0.794, 8.129, 7.994], [0.125, 5.529, 6.842], [5.607, 7.607, 10.71], [8.999, 10.402, 8.422], [2.305, 1.253, 7.76], [5.503, 7.391, 13.342], [0.942, 1.291, 5.415], [7.701, 0.554, 7.719], [5.988, 5.991, 8.713], [3.509, 1.893, 8.667], [9.805, 1.41, 12.407], [2.464, 7.498, 14.261], [2.099, 7.482, 12.687], [0.524, 9.231, 5.544], [4.994, 8.256, 12.071], [4.43, 8.07, 17.945], [5.51, 4.966, 17.878], [8.339, 3.732, 8.49], [3.89, 4.455, 17.697], [3.242, 3.494, 8.677], [4.696, 9.592, 7.233], [5.389, 7.23, 6.463], [7.774, 2.646, 6.114], [4.857, 0.524, 6.532], [4.173, 8.086, 7.141], [9.761, 3.011, 10.456], [3.883, 7.493, 8.635], [3.593, 0.827, 5.548], [8.157, 3.482, 10.104], [3.355, 8.144, 11.908], [9.719, 7.626, 11.868], [1.544, 5.079, 7.502], [6.196, 0.616, 5.634], [7.127, 2.282, 10.391], [4.196, 4.61, 12.81], [9.966, 7.288, 10.266], [0.556, 6.672, 5.776], [9.362, 0.413, 9.907], [9.399, 6.318, 12.858], [10.387, 0.167, 5.901], [2.803, 8.039, 6.28], [2.924, 4.26, 7.272], [10.138, 1.455, 10.863], [10.269, 0.291, 7.512], [5.365, 2.54, 20.82], [8.742, 0.804, 21.333], [6.388, 4.285, 22.302], [10.229, 2.553, 18.592], [2.113, 6.031, 23.279], [5.324, 6.031, 20.862], [7.206, 1.211, 13.74], [1.734, 5.933, 19.667], [9.556, 6.856, 15.636], [3.8, 0.94, 17.46], [6.128, 3.437, 13.786], [8.8, 7.762, 21.327], [9.798, 0.782, 23.057], [7.805, 2.561, 19.621], [0.82, 0.831, 20.143], [6.387, 0.784, 22.309], [8.584, 2.532, 23.404], [3.443, 7.783, 23.24], [7.276, 6.037, 21.684], [8.63, 7.663, 17.479], [10.32, 5.935, 18.808], [2.114, 9.528, 23.282], [4.414, 7.798, 21.414], [7.277, 2.534, 21.684], [1.808, 2.485, 19.495], [8.582, 6.027, 23.399], [0.976, 7.755, 20.099], [0.873, 4.179, 20.175], [0.424, 5.402, 15.326], [4.545, 2.897, 17.345], [9.8, 4.283, 23.044], [2.096, 2.283, 17.507], [6.948, 9.746, 17.678], [3.439, 0.78, 23.23], [0.362, 2.525, 22.341], [2.205, 9.998, 17.665], [7.277, 9.534, 21.687], [8.754, 4.276, 21.327], [2.885, 6.031, 21.387], [8.582, 9.528, 23.41], [0.361, 6.03, 22.343], [0.361, 9.528, 22.352], [6.386, 7.784, 22.311], [1.074, 4.278, 24.117], [4.38, 4.256, 21.382], [4.378, 0.801, 21.395], [2.184, 6.377, 15.936], [9.346, 4.246, 19.382], [6.573, 2.886, 17.847], [7.88, 6.072, 19.642], [9.799, 7.783, 23.053], [9.472, 7.728, 19.382], [3.441, 4.284, 23.229], [3.555, 7.947, 19.322], [3.362, 0.844, 19.562], [2.892, 9.501, 21.426], [5.993, 1.005, 18.13], [0.77, 7.503, 16.761], [7.166, 6.123, 17.563], [5.343, 9.54, 20.861], [1.073, 0.783, 24.126], [9.342, 0.802, 19.357], [7.622, 6.114, 15.571], [0.707, 8.206, 12.347], [3.973, 0.788, 15.476], [2.112, 2.53, 23.277], [1.072, 7.777, 24.124], [7.874, 9.494, 19.669], [1.842, 9.613, 19.584], [8.204, 4.338, 17.684], [10.351, 9.518, 18.881], [2.885, 2.56, 21.43], [8.608, 8.731, 12.099], [8.918, 10.285, 13.668], [4.759, 9.593, 17.489], [2.651, 5.704, 17.935], [7.177, 2.495, 16.059], [3.902, 7.491, 16.534], [5.348, 9.779, 12.441], [3.64, 2.97, 14.552], [1.405, 3.219, 14.168], [3.431, 1.619, 12.63], [10.549, 2.929, 15.982], [10.684, 9.758, 16.591], [4.856, 9.19, 14.937], [6.938, 5.557, 13.12], [9.751, 8.576, 14.877], [6.889, 9.434, 15.755], [10.44, 4.125, 12.672], [3.477, 4.055, 19.373], [5.758, 1.488, 11.933], [10.277, 0.899, 15.226]]}, "notes_on_the_results": {"known_limit": "Where our DFT code holds a lanthanide's 4f shell in the core, it uses pslibrary's PAW files with an added f projector. That projector was set by agreement with VASP, so a repeat in VASP isn't wholly independent. "}, "run_times": ["melt and quench of 2 cells with the learned potential PET-MAD, 64 runs (164 atoms): 2,916 to 4,838 s each on 4 vCPUs (AMD EPYC, Intel Xeon).", "r²SCAN relaxation in our DFT code, 128 runs (164 atoms): 154 to 1,115 s each on 16 vCPUs (AMD EPYC, Intel Xeon).", "HSE06 single point in our DFT code, 4 runs (164 atoms): 474 to 1,267 s each on 16 vCPUs (AMD EPYC, Intel Xeon)."]}